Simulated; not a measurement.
{"formula": "Bi2WO4(TeO3)2", "space_group": "C2/c", "property": "point defect", "of": {"defect": "interstitial H"}, "method": {"name": "HSE06 supercell at one k-point, with the atoms held where r²SCAN+rVV10 left them after a search in PBEsol, and corrected for its size", "program": "VASP 6.6.1, with our DFT code for the band gap and the permittivities, and pydefect 0.10.1 for the correction", "known_error": "Hydrogen's levels were 0.09 eV from measured ones on average in eight semiconductors, though in wide gaps it came out deep where a shallow state is also seen."}, "notes": ["Charges from +1 to −1 were calculated, in a supercell of 90 atoms whose images lie 10.4 Å apart. There, at one mean-value k-point, away from Γ, VASP relaxed eleven defect structures with PBEsol, and then, with r²SCAN+rVV10, the best at each charge that the defect held. A relaxation stops, often at its first step in the second functional, once it is predicted to gain under 4 meV more in the first or 8 meV in the second, and that gain is counted. One that runs out of steps may have up to 50 meV left. The size correction (after Kumagai and Oba) uses a static permittivity of 17 to 32 by axis.", "Only its likeliest places were calculated, so a lower one may have been missed. Only the nearest neighbours are listed, so longer bonds may be left out.", "In such a compound of Bi and W, HSE06's gap may be too wide as well as too narrow, and the levels' depths err with it.", "The remaining notes are on the crystal's structure and ground state.", "Without spin–orbit coupling, a wide gap in r²SCAN+rVV10 of an oxide of Bi is typically within about 10% of the measured edge of absorption.", "With spin–orbit coupling a gap in r²SCAN+rVV10 is usually too narrow, so it needn't be nearer the real one than the gap without."], "caution": "The crystal's structure or ground state is in some doubt; see the notes after the results.", "structure": {"cell": {"a": 12.478, "b": 5.584, "c": 12.224, "beta": 91.19}, "sites": [["Bi", "8f", 0.0921, 0.2443, 0.0463], ["W", "4e", 0, 0.8142, 0.25], ["Te", "8f", 0.1928, 0.2682, 0.3581], ["O", "8f", 0.0021, 0.0961, 0.8998], ["O", "8f", 0.0761, 0.3942, 0.4383], ["O", "8f", 0.1101, 0.3849, 0.7409], ["O", "8f", 0.1156, 0.1096, 0.2453], ["O", "8f", 0.2186, -0.0024, 0.4499]], "relaxed_in": "r²SCAN+rVV10", "starting_structure": "a calculated one from the Materials Project"}, "values": {"host_band_gap_eV": 3.9, "stable_charges": [1, -1], "further_charges_may_be_stable": true, "transition_levels": [{"charges": "+1/-1", "above_valence_band_eV": 3.22, "below_conduction_band_eV": 0.68}]}, "ground_state": {"method": "r²SCAN+rVV10", "program": "our DFT code", "energy_above_hull_meV_per_atom": 0, "magnetic_order": "none"}, "notes_on_the_results": {"notes": ["VASP then ran HSE06 on three of the defect's structures and on the perfect cell, with the atoms held. Those are the states that were stable in r²SCAN or might become so, and the hybrid hasn't tested any other charge. The valence-band top is the perfect cell's highest level, moved by r²SCAN's step from its k-point to the true top, and the gap of 3.9 eV is HSE06's by our DFT code. These values leave out spin–orbit coupling, which narrows the ground state's gap by 0.27 eV.", "As the Fermi level rises through the gap, the defect's charge goes from +1 to −1. (+1/−1) lies 3.22 eV above the valence-band top and 0.68 eV below the conduction-band bottom. It takes more than one electron at once, but there the charge 0 lies 0.09 eV higher, so near that a negative U isn't shown.", "Counting from the valence-band top, the study from r²SCAN+rVV10's energies, in the same gap, has (+1/−1) at 3.14 eV.", "At a charge of +1, it has 1 O at 1.00 Å. At a charge of −1, it has 1 Bi at 1.96 Å and 1 O at 2.35 Å.", "The remaining notes are on the crystal's structure and ground state.", "The ground state's band edges weren't searched for again with spin–orbit coupling, so its gap with that may be too wide."]}, "run_times": {"this_property": ["Our DFT code, r²SCAN single point (30 atoms, 24 k-points): 17 s on 4 vCPUs (AMD EPYC).", "Our DFT code, r²SCAN single point (30 atoms, 108 k-points): 17 s on 16 vCPUs (AMD EPYC).", "Our DFT code, r²SCAN single point with band energies, 2 runs (30 atoms, 24 k-points): 10 s (bands at 44 k-points) and 10 s (bands at 12 k-points) on 16 vCPUs (AMD EPYC).", "Our DFT code, HSE06 single point with band energies (30 atoms, 24 k-points, bands at 1 k-point): 2.9 min on 16 vCPUs (AMD EPYC).", "Our DFT code, r²SCAN single point with band energies (30 atoms, 60 k-points, bands at 4 k-points): 19 s on 16 vCPUs (Intel Xeon).", "Our DFT code, r²SCAN DFPT Γ-point phonons, permittivity and Born charges with their ground state (30 atoms, 24 k-points, further k-points of its own for the field's response): 1.8 min on 16 vCPUs (Intel Xeon).", "pydefect, finite-size charge corrections, 22 runs: 2 to 3 s each on 4 vCPUs, summing to 50 s.", "Its runs, timed or not, include those on the perfect crystal, and the semilocal search for the defect's structures."]}}